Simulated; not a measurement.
{"formula": "Mg4IrCu", "space_group": "I422", "property": "optical response and colour of a metal", "method": {"name": "r²SCAN", "program": "dft", "known_error": "In our tests on 21 metals, its reflectance near 633 nm missed the measured one by 4 percentage points in the median, but by 19 to 28 in copper, TiN and AuAl₂, and in an earlier test by 38 in VN."}, "notes": ["The spectrum is that of independent particles, without local fields or spin–orbit coupling. The free electrons' damping isn't calculated, but taken as 0.1 eV. The transitions between bands are smeared by 0.1 eV, and their lifetimes, which would smooth peaks and dips, are left out.", "A reflectance is a flat surface's at normal incidence, and the colour is that of its mirror reflection in daylight. They and ε are means over polarisations. The film is free-standing and has that mean ε, and the sunlight is AM1.5G. The sphere is far smaller than the wavelength, and a value for a range is a mean over photon energy.", "The lowest plasmon is taken as the first energy at which ε₁ rises through zero with an ε₂ under 2, or under 5 if that zero is sharp. The strongest peak of energy loss can lie far higher. Over 8 eV ε₁ often grazes zero, so the plasmon can be many eV wide, and another zero could have counted. Its energy hasn't been tested against measurement."], "values": {"unscreened_plasma_energy_of_free_electrons_eV": 2.81, "least_unscreened_plasma_energy_over_polarisations_eV": 2.64, "polarisation_of_plasmon_and_onset": "none, as they are those of the mean ε", "lowest_plasmon_eV": 10.07, "interband_onset_eV": null, "reflectance_percent": {"450 nm": 53, "550 nm": 61, "633 nm": 62, "650 nm": 62}, "permittivity_at_633_nm": {"ε1": -6.1, "ε2": 15}, "interband_ε2": {"0.5 eV": 85, "0.75 eV": 68, "1 eV": 70, "1.25 eV": 36, "1.5 eV": 23, "2 eV": 15, "3 eV": 12, "5 eV": 4.2}, "plasmonic_quality_−ε1/ε2_at_633_nm": 0.42, "colour_CIELAB": {"L*": 82, "a*": 0, "b*": 5, "C*": 5}, "sunlight_absorbed_by_an_opaque_piece_percent": 34, "daylight_through_a_10_nm_film_percent": 29, "width_of_hyperbolic_range_eV": 0.0, "absorption_of_a_small_sphere_in_water_um2_per_um3": {"400 to 700 nm": 19, "700 to 1350 nm": 4.1}, "mean_interband_ε2_from_800_to_2500_nm": 55}, "structure": {"cell": {"a": 6.331, "c": 5.376}, "sites": [["Mg", "8j", 0.1774, 0.6774, 0.25], ["Ir", "2a", 0, 0, 0], ["Cu", "2b", 0, 0, 0.5]], "relaxed_in": "r²SCAN", "starting_structure": "a guess, made by putting other elements into another crystal's structure, and relaxing or resizing it with learned potentials"}, "ground_state": {"method": "r²SCAN", "program": "dft", "energy_above_hull_meV_per_atom": 0, "magnetic_order": "none"}, "notes_on_the_results": {"notes": ["The DFT code found the electrons' ground state again for the spectrum, with its own PAW datasets, at the structure that an earlier build had relaxed. The spectrum's ε₁ includes, at each photon energy, the part from the empty bands above those that are summed, and from the atoms' cores where their datasets allow that.", "The free electrons' plasma energy is 2.81 eV (2.9 across c and 2.6 along c). With the transitions between bands, the lowest plasmon lies at 10.07 eV, where the mean ε₁ rises through zero and ε₂, with the free electrons' part, is 1.3.", "The mean ε₂ of the transitions between bands is already over 1 at 0.3 eV, the lowest energy that is looked at, so no onset is given. A clear window, in which it stays under 1 just above the plasmon, is looked for only where the plasmon lies under 5 eV.", "At 633 nm, by axis, ε is −12 + 13i across c and 5.2 + 17i along c. Depending on the polarisation, it reflects 69% across c and 47% along c, a contrast of 22 points.", "The absorption of a small sphere of it in water has no strong, clear peak between 0.5 and 5 eV, but rises to 124 μm² per μm³ by 5 eV. The sphere's plasmon needs ε₁ near −3.5 and a small ε₂.", "From 1.71 eV to 2.39 eV, ε₁ is negative for one polarisation and positive for another, and that is the widest of several such stretches. But to count as hyperbolic it has to be larger in size than ε₂ in both, and no such range is 0.05 eV wide. Within that stretch it comes nearest at 2.04 eV, where ε is −11 + 13i across c and 5.7 + 18i along c.", "ε₁ only grazes zero at the plasmon of 10.07 eV, so a small change in ε₁ would remove that crossing. At energies just above the plasmon it stays under 0.02, and it turns negative again at 10.27 eV. Its widest positive stretch after that is from 13.31 eV to the spectrum's end, at 22.81 eV."]}, "run_times": {"this_property": ["r²SCAN single point with independent-particle optics (6 atoms, 576 k-points, 39 empty bands, k·p interpolation between 288 of the k-points): 16 s on 16 vCPUs (Intel Xeon)."]}}